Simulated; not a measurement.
{"formula": "Ba2Pt3O8", "space_group": "C2/m", "property": "relaxed structure and formation energy", "method": {"name": "r²SCAN", "program": "our DFT code", "known_error": "On oxides and halides in our tests, it missed measured formation enthalpies by 0.07 eV per atom and volumes by 1% on average. Its competing phases and elements may have used any of our builds. Put on one zero, their energies agreed within 0.13 meV per atom in nine of ten, but about one magnetic run in fifty ended in another state."}, "notes": ["A learned potential took the relaxation's first steps, and DFT finished it. No distortion of lower symmetry was looked for, except any that an order of spins or orbitals brings, so the crystal may be unstable against one.", "The values with spin–orbit coupling rest on a further run, with no atom moved. All the others leave it out. In our tests on six compounds, our DFT code and VASP differed by 0.01 eV per atom on average in the coupling's effect on the formation energy.", "The hull is built from a list of measured and predicted phases of these elements, in the same method. Most of those were relaxed by a learned potential and then loosely by DFT, which in a few left the potential's cell as it was.", "In our tests the cohesive energies of 22 transition metals missed by 0.4 eV per atom on average, and a compound carries its elements' errors in proportion.", "A label such as Pt1 counts that element's sites, in the structure's order.", "The formation energy is relative to bcc Ba, fcc Pt and O₂ molecules.", "In our tests on compounds of Rh, Ir, Pd, Pt or Au with oxygen or a halogen, the gap in r²SCAN was typically 30 to 50% narrower than HSE06's, which may itself be too wide."], "caution": "Some of these results are doubtful; see the notes after them.", "values": {"formation_energy_eV_per_atom": -1.445, "energy_above_hull_meV_per_atom": 36, "cohesive_energy_eV_per_atom": 4.82, "band_gap_eV": 1.15, "gap_is_direct": false, "least_direct_gap_eV": 1.25, "density_g_per_cm3": 8.22, "volume_Å3_per_atom": 15.35, "magnetic_order": "none", "formation_energy_with_spin_orbit_eV_per_atom": -1.468, "band_gap_with_spin_orbit_eV": 1.21, "least_direct_gap_with_spin_orbit_eV": 1.3, "dimensions_of_bonding": 3, "is_polar": false, "nearest_neighbours_Å": {"Pt–O": 2.01, "Ba–O": 2.51}, "neighbours": {"Ba": "6 O at 2.51 to 2.82 Å [distorted BaO₆ trigonal prism; 1 more O at 3.70 Å]", "Pt1": "6 O (4 at 2.03 and 2 at 2.05 Å) [PtO₆ octahedron, angles 79 to 101°]", "Pt2": "6 O (2 at 2.01, 2 at 2.03 and 2 at 2.08 Å) [PtO₆ octahedron, angles 76 to 102°]", "O1": "3 Pt (1 at 2.05 and 2 at 2.08 Å) and 1 Ba at 2.73 Å", "O2": "2 Pt at 2.01 Å (104° apart) and 1 Ba at 2.52 Å", "O3": "2 Pt at 2.03 Å (102° apart) and 2 Ba at 2.51 and 2.82 Å"}, "shortest_distances_of_other_pairs_Å": {"Pt–Pt": 3.15, "Ba–Pt": 3.67, "Ba–Ba": 3.89}, "lowest_mixture_of_other_formulas": [{"formula": "BaPtO3", "space_group": "P6_3cm", "share_of_atoms": 0.769, "formation_energy_eV_per_atom": -1.738, "structure_is_by_analogy": true}, {"formula": "PtO2", "space_group": "Pnnm", "share_of_atoms": 0.231, "formation_energy_eV_per_atom": -0.625, "structure_is_from": "the Materials Project"}], "energy_above_that_mixture_meV_per_atom": 36}, "structure": {"cell": {"a": 12.284, "b": 6.353, "c": 5.442, "beta": 109.95}, "sites": [["Ba", "4i", 0.2812, 0, 0.8282], ["Pt", "2a", 0, 0, 0], ["Pt", "4h", 0, 0.2519, 0.5], ["O", "4i", 0.0845, 0, 0.3973], ["O", "4i", 0.4086, 0, 0.5499], ["O", "8j", 0.0927, 0.2213, 0.8863]], "relaxed_in": "r²SCAN", "before_relaxation": {"source": "a calculated one from the Alexandria database", "space_group": "C2/m", "cell": {"a": 12.369, "b": 6.473, "c": 5.528, "beta": 110.16}, "sites": [["Ba", "4i", 0.2825, 0, 0.8303], ["Pt", "2a", 0, 0, 0], ["Pt", "4h", 0, 0.2515, 0.5], ["O", "4i", 0.0843, 0, 0.3981], ["O", "4i", 0.4084, 0, 0.5485], ["O", "8j", 0.0936, 0.2193, 0.8862]]}}, "notes_on_the_results": {"notes": ["Through its 6 O, Ba shares edges with 2 Ba and 3 Pt, and corners with 7 Pt. Through its 6 O, Pt1 shares edges with 2 Ba and 4 Pt, and corners with 6 Ba. Through its 6 O, Pt2 shares edges with 2 Ba and 4 Pt, and corners with 4 Ba.", "Learned potentials relaxed some other structures of this formula and put them higher, and DFT didn't calculate them, so one may still be lower. The nearest is in space group R-3m, and is estimated to lie about 25 meV per atom higher.", "The relaxed crystal is itself among the listed phases, one from Alexandria.", "No moments survive from a start with parallel spins.", "The band gap is indirect, from the zone-boundary point k = (0, 0, 0.5) to a point near k = (0, 0.37, 0.5). The least direct gap lies at a point near k = (0, 0.22, 0.5). Here k is in the reciprocal axes of the conventional cell."]}, "run_times": {"relaxation_and_ground_state": ["The learned potential PET-MAD, first guess at the structure, which DFT may not use (13 atoms): 11 s on 4 vCPUs (Intel Xeon).", "Our DFT code, r²SCAN single point, 3 runs (13 atoms): from 8 s (32 k-points) to 22 s (192 k-points) on 4 vCPUs (AMD EPYC), summing to 44 s.", "Our DFT code, r²SCAN relaxation (13 atoms, 48 k-points, 6 steps): 19 s on 4 vCPUs (AMD EPYC).", "Our DFT code, r²SCAN single point with band energies (13 atoms, 48 k-points, bands at 109 k-points): 9 s on 16 vCPUs (AMD EPYC).", "Our DFT code, r²SCAN single point with band energies, 2 runs (13 atoms, 48 k-points): 13 s (bands at 15 k-points) and 14 s (bands at 23 k-points) on 4 vCPUs (AMD EPYC).", "Our DFT code, r²SCAN+SOC single point with band energies (13 atoms, 32 k-points, bands at 13 k-points): 9 s on 16 vCPUs (AMD EPYC).", "Together these used 12 vCPU-minutes."]}}